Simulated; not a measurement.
{"formula": "ZrCu4Zn5", "space_group": "P4/mmm", "property": "plasma frequency and Fermi velocity", "method": {"name": "r²SCAN", "program": "The DFT code and BoltzTraP2 26.3.1", "known_error": "In our tests on 28 metals, its plasma frequencies missed the measured ones by 13% in the median and were mostly too high, most of all in the magnets Fe and FeSn, at 1.7 and 2.6 times the measured."}, "notes": ["BoltzTraP2 interpolated the bands from 952 irreducible k-points. The sums over the Fermi surface are at 300 K, without spin–orbit coupling. The plasma frequency is Drude's, unscreened. All electrons are taken to have one mean free path λ, which isn't calculated. Correlations that make electrons heavier are left out."], "structure": {"cell": {"a": 2.987, "c": 15.239}, "sites": [["Zr", "1a", 0, 0, 0], ["Cu", "2g", 0, 0, 0.2231], ["Cu", "2g", 0, 0, 0.4079], ["Zn", "1d", 0.5, 0.5, 0.5], ["Zn", "2h", 0.5, 0.5, 0.1313], ["Zn", "2h", 0.5, 0.5, 0.3155]], "relaxed_in": "r²SCAN", "starting_structure": "a calculated one from the Alexandria database"}, "values": {"plasma_frequency_eV": 6.8, "rms_fermi_velocity_1e5_m_per_s": 8.03, "resistivity_times_mean_free_path_1e-16_ohm_m2": 8.91, "lowest_plasma_frequency_eV": 5.87, "highest_plasma_frequency_eV": 7.22, "resistivity_times_mean_free_path_along_best_axis_1e-16_ohm_m2": 7.87, "resistivity_times_mean_free_path_along_worst_axis_1e-16_ohm_m2": 12.1}, "ground_state": {"method": "r²SCAN", "program": "dft", "energy_above_hull_meV_per_atom": 50, "magnetic_order": "none"}, "notes_on_the_results": {"notes": ["The plasma frequency is 7.22 eV in the ab plane and 5.87 along c, with a root mean square of 6.80. On their own k-mesh, these sums have 0.37 states per eV and atom at the Fermi level.", "The resistivity times λ is 7.87 × 10⁻¹⁶ Ω m² in the ab plane and 12.1 along c, with a harmonic mean of 8.91."]}, "run_times": {"this_property": ["r²SCAN single point with band energies (10 atoms, 324 k-points, bands at 70 k-points): 26 s on 4 vCPUs (Intel Xeon).", "r²SCAN single point with band energies, 6 runs (10 atoms, 324 k-points): from 6 s (bands at 156 k-points) to 20 s (bands at 320 k-points) on 16 vCPUs, summing to 1.7 min.", "BoltzTraP2, band interpolation and Boltzmann transport, 4 runs (10 atoms, 7 bands): from 11 s (70 irreducible k-points) to 21 s (387 irreducible k-points) on 4 vCPUs (AMD EPYC), summing to 64 s.", "Together these used 33 vCPU-minutes."]}}